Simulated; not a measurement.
{"material": "amorphous SiO₂/largely crystalline HfO₂ with an oxide layer of 50% La and 50% Pm", "family": "dipole layers between amorphous silica and largely crystalline hafnia", "design": {"dopant": "La", "codopant": "Pm", "share": 50}, "added_cations_1e14_per_cm2": {"La": 3.63, "Pm": 3.63}, "method": "Learned potentials made this structure. NEP89 quenched the two films, and PET-MAD relaxed them, and then, with every mass set to 25 u, melted the middle of the stack at 5000 K, held it at 3200 K for 4.5 ps, cooled it to 1400 K in 9 ps and then to 100 K, and relaxed it. r²SCAN in our DFT code at 500 eV (PAW, Γ point, dipole correction) then relaxed it for up to 12 steps, towards 0.12 eV/Å. Atoms tagged 0 stayed where the potentials put them, and those tagged 2 moved as one body. The undoped stacks' and crystalline oxides' values were calculated beforehand in our DFT code, with the same PAW files. A threshold shift is the vacuum step of a blank, which is the same stack with a layer of HfO₂, less this stack's. The learned potential is poor for open 4f shells, so it melted La in place of Pm, and only the DFT relaxation tells the two apart. There Pm is trivalent, with its 4f electrons held in the core, so their levels are left out of the gap.", "check_against_measurements": "This method missed its check: for six elements, differences between mean shifts were 0.32 V off, where 0.25 was allowed and predicting no change gives 0.44. That supports a large change's direction, and not its size. The other quantities are unchecked. No measured shift was compared for Pm.", "limits": "There is no silicon channel, gate metal or fixed charge, and the layer was put at the interface by hand. The potentials have no explicit long-range electrostatics. PET-MAD's energies favour large dipoles more than r²SCAN's do, so it probably exaggerates differences between layers. The slab's free faces can set its gap. The melt's height is fixed by an assumed volume for each oxide, which the added thickness mostly repeats.", "note": "This is one small glass. Its step scatters from glass to glass by 0.6 to 1.2 V, depending on the layer, so only the mean of many is a prediction. A state's shares are as our DFT code divides it among the atoms, and another division would give other shares.", "caution": "Some of these results are doubtful; see the notes after them.", "zero_of_the_shifts": "The blank only adds HfO₂ to HfO₂, which should shift nothing, yet its vacuum step lies 0.26 ± 0.05 V from that of the stack with no layer, for an unknown cause. So the zero of these shifts is unsure by about that much, and those from the blank were mostly more negative than the measured ones.", "threshold_shift_of_all_cells_V": {"mean": -0.675, "standard_error": 0.064, "cells": 128, "mean_from_the_stack_with_no_layer": -0.411}, "r2SCAN": {"vacuum_step_hafnia_less_silica_eV": -1.62, "slab_gap_eV": 3.924, "highest_filled_state_shares": {"Si": 0.01, "O": 0.95, "Hf": 0.01, "La": 0.01, "Pm": 0.02}, "lowest_empty_state_shares": {"Si": 0.01, "O": 0.42, "Hf": 0.56, "La": 0.0, "Pm": 0.01}, "threshold_shift_V": -0.312, "largest_force_left_eV_per_angstrom": 0.062, "dopants": {"La": {"effective_coordination_number": 5.14, "oxygen_bond_angstrom": 2.416, "share_of_its_oxygens_on_Si": 0.76, "share_of_its_oxygens_on_Hf": 0.29}, "Pm": {"effective_coordination_number": 5.44, "oxygen_bond_angstrom": 2.357, "share_of_its_oxygens_on_Si": 0.41, "share_of_its_oxygens_on_Hf": 0.73}}, "Si_O_Si_bridges": 40, "oxygens_on_one_Si": 16, "O_O_bonds": 0}, "structure_from_the_learned_potentials": {"cell_angstrom": [10.5, 10.5, 30.0], "elements": "Si O O O O Si Si O O O Si O Si O O Si Si O Si Si O O O O O O O Si O O Si O O O O O O O Si O Si Si O O Si O Si O O O O Si O O O O Si O O O Si O O Si O O Si O O Si Si Si O Hf Hf O O O O O O O O Hf O Hf O O O O O Hf O Hf O Hf O O O O O Hf Hf O O Hf Hf O O O O O Hf Hf O O O O Hf Hf O O O O Hf Hf O O O O Hf Hf O O Hf Hf O Hf Hf O O O Hf O O O La Pm O La O O O O Pm Pm La O Pm O O O La O", "tags": "00000101101101110010101010110010110000110110010101101101111000011010010022122212111111222121212112212111221211122211112212211211122222211221221111111111111111111111", "positions_angstrom": [[2.89, 8.423, 6.046], [7.888, 6.806, 6.394], [8.286, 2.009, 7.372], [9.665, 8.575, 5.898], [4.387, 8.602, 5.47], [8.036, 5.852, 12.813], [6.776, 9.222, 8.927], [4.035, 3.077, 10.241], [0.144, 1.861, 15.35], [8.072, 8.752, 8.063], [0.352, 8.456, 10.982], [4.511, 6.57, 10.998], [1.938, 3.24, 7.113], [7.395, 0.089, 9.599], [8.808, 8.307, 16.111], [8.714, 6.311, 10.022], [1.843, 8.073, 8.587], [3.144, 2.26, 6.633], [7.79, 7.693, 14.987], [1.388, 6.0, 6.588], [6.365, 2.128, 10.786], [4.971, 0.527, 5.881], [1.306, 5.524, 14.444], [1.742, 9.541, 5.689], [8.973, 5.565, 11.474], [8.966, 5.626, 8.582], [7.129, 9.038, 14.353], [10.432, 4.887, 17.506], [0.643, 9.047, 8.046], [0.4, 2.81, 6.809], [0.013, 1.118, 10.457], [2.182, 4.626, 6.35], [6.716, 6.709, 12.363], [7.989, 4.49, 13.645], [7.006, 9.18, 5.636], [5.868, 2.868, 6.325], [1.496, 6.551, 8.119], [10.315, 5.756, 6.29], [6.016, 7.025, 10.892], [6.116, 8.528, 10.237], [8.16, 8.385, 6.469], [7.516, 0.978, 10.939], [9.056, 1.569, 11.116], [10.125, 0.452, 6.418], [8.85, 5.644, 6.959], [1.371, 1.986, 10.798], [0.329, 9.528, 6.508], [1.804, 8.121, 10.194], [4.987, 1.571, 8.384], [8.781, 6.973, 13.841], [2.797, 1.593, 15.188], [9.874, 1.693, 7.39], [0.171, 10.063, 10.914], [4.917, 10.433, 13.962], [2.157, 7.042, 5.61], [7.045, 1.092, 14.745], [6.519, 10.416, 13.741], [1.636, 0.15, 16.892], [7.096, 6.337, 9.893], [5.635, 9.435, 7.8], [4.702, 1.822, 6.792], [6.578, 3.609, 8.686], [3.113, 8.473, 7.663], [1.364, 0.799, 15.406], [0.696, 7.832, 12.414], [1.97, 3.516, 8.698], [2.36, 3.261, 10.265], [10.328, 1.296, 8.875], [8.047, 4.34, 6.495], [5.463, 2.652, 9.528], [7.188, 3.207, 7.217], [5.518, 9.542, 6.187], [3.517, 2.175, 22.702], [0.016, 0.705, 24.095], [1.636, 7.713, 18.887], [7.012, 2.174, 22.706], [5.262, 4.662, 24.472], [5.268, 7.103, 24.523], [5.342, 8.798, 20.671], [5.268, 9.912, 24.468], [3.826, 0.875, 18.616], [1.787, 0.772, 20.299], [10.306, 6.228, 18.49], [3.541, 10.181, 20.305], [3.439, 8.657, 18.851], [0.062, 4.916, 20.459], [0.014, 4.703, 22.515], [0.011, 7.426, 22.709], [0.022, 9.954, 22.511], [8.757, 8.774, 20.885], [1.769, 9.909, 24.466], [5.361, 7.777, 18.659], [3.514, 4.703, 22.516], [3.508, 4.755, 20.39], [0.014, 2.177, 22.709], [6.86, 5.077, 20.38], [1.713, 8.791, 20.805], [3.515, 7.424, 22.712], [8.762, 4.662, 24.47], [8.761, 6.077, 20.596], [7.019, 7.422, 22.703], [5.276, 2.247, 18.975], [8.744, 7.571, 19.233], [1.804, 7.478, 16.887], [1.769, 1.85, 24.518], [3.517, 0.704, 24.093], [2.899, 5.836, 15.934], [8.761, 7.107, 24.53], [1.45, 4.615, 17.021], [1.328, 9.981, 14.46], [8.888, 3.579, 20.917], [3.521, 9.949, 22.511], [7.015, 5.956, 24.099], [8.763, 3.292, 22.997], [5.614, 2.428, 16.925], [9.613, 7.68, 10.225], [1.877, 6.047, 20.018], [5.296, 0.86, 20.614], [7.014, 0.707, 24.097], [8.764, 8.542, 22.994], [5.302, 3.597, 20.853], [1.762, 4.659, 24.471], [8.769, 9.915, 24.462], [7.072, 3.701, 18.926], [8.702, 2.28, 19.398], [1.764, 8.54, 22.994], [4.302, 4.57, 15.304], [4.414, 6.456, 17.37], [5.056, 6.088, 20.149], [5.262, 1.855, 24.525], [5.264, 3.294, 22.997], [5.268, 8.54, 22.996], [1.758, 7.101, 24.524], [7.015, 9.952, 22.514], [0.01, 5.955, 24.1], [6.984, 10.213, 20.462], [1.684, 3.657, 20.851], [1.766, 3.292, 22.995], [3.512, 5.954, 24.102], [8.734, 0.849, 20.83], [8.763, 1.855, 24.524], [7.016, 4.7, 22.515], [0.036, 10.254, 20.382], [7.116, 0.122, 12.252], [10.212, 3.753, 18.728], [10.128, 1.07, 18.743], [3.593, 9.321, 15.842], [1.807, 2.061, 18.252], [7.071, 6.419, 18.65], [0.463, 7.905, 14.802], [2.035, 4.448, 11.284], [7.274, 8.944, 18.843], [9.298, 4.752, 16.393], [3.726, 3.611, 18.794], [6.29, 4.922, 16.734], [7.446, 10.344, 16.765], [10.174, 3.876, 14.361], [3.148, 7.366, 14.602], [4.844, 2.342, 14.753], [10.412, 8.788, 18.9], [6.713, 6.665, 15.477], [7.132, 1.092, 18.811], [2.681, 6.36, 12.294], [5.527, 9.131, 17.056]]}, "structure_after_r2SCAN": {"cell_angstrom": [10.5, 10.5, 30.0], "elements": "Si O O O O Si Si O O O Si O Si O O Si Si O Si Si O O O O O O O Si O O Si O O O O O O O Si O Si Si O O Si O Si O O O O Si O O O O Si O O O Si O O Si O O Si O O Si Si Si O Hf Hf O O O O O O O O Hf O Hf O O O O O Hf O Hf O Hf O O O O O Hf Hf O O Hf Hf O O O O O Hf Hf O O O O Hf Hf O O O O Hf Hf O O O O Hf Hf O O Hf Hf O Hf Hf O O O Hf O O O La Pm O La O O O O Pm Pm La O Pm O O O La O", "tags": "00000101101101110010101010110010110000110110010101101101111000011010010022122212111111222121212112212111221211122211112212211211122222211221221111111111111111111111", "positions_angstrom": [[2.89, 8.423, 6.046], [7.888, 6.806, 6.394], [8.286, 2.009, 7.372], [9.665, 8.575, 5.898], [4.387, 8.602, 5.47], [7.845, 5.894, 12.752], [6.776, 9.222, 8.927], [4.037, 3.099, 10.23], [0.293, 2.088, 14.662], [8.072, 8.752, 8.063], [0.277, 8.492, 10.922], [4.446, 6.564, 10.683], [1.938, 3.24, 7.113], [7.417, 0.138, 9.487], [8.71, 8.232, 16.138], [8.655, 6.351, 9.98], [1.843, 8.073, 8.587], [3.144, 2.26, 6.633], [7.745, 7.73, 14.897], [1.388, 6.0, 6.588], [6.366, 2.116, 10.773], [4.971, 0.527, 5.881], [1.362, 5.682, 14.156], [1.742, 9.541, 5.689], [8.844, 5.595, 11.438], [8.966, 5.626, 8.582], [7.349, 9.185, 14.265], [10.581, 5.004, 17.022], [0.643, 9.047, 8.046], [0.4, 2.81, 6.809], [0.024, 1.145, 10.444], [2.182, 4.626, 6.35], [6.552, 6.737, 12.248], [7.755, 4.521, 13.546], [7.006, 9.18, 5.636], [5.868, 2.868, 6.325], [1.496, 6.551, 8.119], [10.315, 5.756, 6.29], [5.934, 7.058, 10.753], [6.101, 8.608, 10.256], [8.16, 8.385, 6.469], [7.577, 1.013, 10.823], [9.076, 1.688, 11.044], [10.125, 0.452, 6.418], [8.85, 5.644, 6.959], [1.408, 1.954, 10.783], [0.329, 9.528, 6.508], [1.763, 8.166, 10.184], [4.987, 1.571, 8.384], [8.683, 6.995, 13.728], [2.942, 1.576, 14.476], [9.874, 1.693, 7.39], [0.103, 10.092, 10.907], [5.04, 10.433, 13.628], [2.157, 7.042, 5.61], [7.063, 1.205, 14.472], [6.635, 10.458, 13.517], [1.735, 0.583, 16.451], [7.053, 6.421, 9.768], [5.635, 9.435, 7.8], [4.702, 1.822, 6.792], [6.578, 3.609, 8.686], [3.113, 8.473, 7.663], [1.465, 1.002, 14.895], [0.593, 7.818, 12.326], [1.97, 3.516, 8.698], [2.36, 3.255, 10.262], [10.328, 1.296, 8.875], [8.047, 4.34, 6.495], [5.461, 2.657, 9.519], [7.188, 3.207, 7.217], [5.518, 9.542, 6.187], [3.584, 2.365, 22.186], [0.083, 0.895, 23.579], [1.709, 7.873, 18.451], [7.08, 2.365, 22.191], [5.329, 4.852, 23.956], [5.335, 7.294, 24.007], [5.393, 8.968, 20.197], [5.336, 10.102, 23.952], [3.851, 1.068, 18.178], [1.831, 0.937, 19.843], [10.439, 6.368, 17.977], [3.594, 10.355, 19.814], [3.5, 8.817, 18.385], [0.131, 5.099, 19.946], [0.081, 4.893, 21.999], [0.078, 7.616, 22.194], [0.089, 10.144, 21.995], [8.845, 8.953, 20.336], [1.836, 10.099, 23.95], [5.406, 7.918, 18.221], [3.581, 4.894, 22.0], [3.595, 4.952, 19.887], [0.082, 2.368, 22.193], [6.976, 5.244, 19.867], [1.769, 8.968, 20.31], [3.582, 7.614, 22.196], [8.83, 4.852, 23.955], [8.856, 6.276, 20.019], [7.086, 7.612, 22.188], [5.316, 2.406, 18.522], [8.806, 7.741, 18.595], [1.904, 7.632, 16.455], [1.836, 2.041, 24.002], [3.584, 0.895, 23.577], [2.992, 5.93, 15.56], [8.828, 7.297, 24.014], [1.631, 4.697, 16.689], [1.268, 10.03, 14.202], [8.917, 3.781, 20.402], [3.588, 10.139, 21.996], [7.082, 6.146, 23.583], [8.83, 3.482, 22.481], [5.63, 2.587, 16.484], [9.553, 7.715, 10.166], [1.95, 6.229, 19.589], [5.367, 1.021, 20.141], [7.081, 0.897, 23.582], [8.831, 8.732, 22.479], [5.375, 3.759, 20.35], [1.829, 4.849, 23.955], [8.836, 10.105, 23.947], [7.125, 3.867, 18.404], [8.756, 2.447, 18.9], [1.831, 8.73, 22.479], [4.35, 4.621, 14.905], [4.417, 6.495, 17.049], [5.154, 6.262, 19.732], [5.33, 2.046, 24.009], [5.331, 3.484, 22.481], [5.335, 8.73, 22.48], [1.826, 7.291, 24.008], [7.082, 10.142, 21.998], [0.077, 6.145, 23.584], [7.054, 10.38, 19.972], [1.754, 3.818, 20.326], [1.833, 3.483, 22.479], [3.579, 6.144, 23.586], [8.783, 1.047, 20.347], [8.83, 2.045, 24.008], [7.083, 4.89, 22.0], [0.067, 10.415, 19.865], [7.32, 0.042, 12.075], [10.274, 3.898, 18.24], [10.193, 1.247, 18.268], [3.607, 9.482, 15.366], [1.868, 2.273, 17.938], [7.098, 6.557, 18.152], [0.39, 7.971, 14.636], [1.974, 4.408, 11.299], [7.292, 9.097, 18.389], [9.518, 4.926, 15.856], [3.797, 3.785, 18.31], [6.173, 5.002, 16.386], [7.413, 10.44, 16.421], [10.211, 4.039, 13.758], [3.296, 7.445, 14.217], [4.947, 2.431, 14.367], [10.502, 8.959, 18.37], [6.538, 6.802, 15.204], [7.189, 1.252, 18.317], [2.675, 6.463, 12.104], [5.541, 9.273, 16.627]]}, "notes_on_the_results": {"known_limit": "Where our DFT code holds a lanthanide's 4f shell in the core, it uses pslibrary's PAW files with an added f projector. That projector was set by agreement with VASP, so a repeat in VASP isn't wholly independent. "}, "run_times": ["melt and quench of 2 cells with the learned potential PET-MAD, 64 runs (164 atoms): 2,078 to 4,706 s each on 4 vCPUs (AMD EPYC, Intel Xeon).", "r²SCAN relaxation in our DFT code, 128 runs (164 atoms): 149 to 1,070 s each on 16 vCPUs (AMD EPYC, Intel Xeon).", "HSE06 single point in our DFT code, 4 runs (164 atoms): 526 to 915 s each on 16 vCPUs (AMD EPYC, Intel Xeon)."]}